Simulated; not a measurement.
{"formula": "CsLiPu2F8", "space_group": "P2/m", "property": "effective masses", "method": {"name": "r²SCAN without spin–orbit coupling or phonons, as the bare bands' conductivity masses, averaged over each edge's carriers at 300 K", "program": "The DFT code and BoltzTraP2 26.3.1"}, "notes": ["A carrier's mass is the harmonic mean over directions.", "The distance to the next band is the least at one k-point, among the states within 0.1 eV of the edge.", "A density-of-states mass is that of one band with both spins which would hold as many carriers.", "The moments are held in their order, which a real crystal may have lost at 300 K. Another order, even of nearly the same energy, can halve or double a heavy mass.", "Values are capped at 50 mₑ. A heavier mass is only rough, and the interpolation's noise can make it far too light.", "In reality an actinide's 5f bands are much changed by spin–orbit coupling and by correlation, which are left out, so the figures for any edge that is made of them are only a rough guide.", "Coordinates of k are in the reciprocal axes of the conventional cell.", "The remaining notes are on the crystal's structure and ground state.", "A partly filled 5f shell has several states in r²SCAN, and a calculation can end in one that is up to 0.1 eV per atom above the lowest, with another gap and another ranking of the magnetic orders.", "r²SCAN puts the filled 5f levels of plutonium too high and the empty ones too low, so the real gap may be much wider than r²SCAN's, as it was by 1.5 to 2 eV in our tests of three dioxides.", "With spin–orbit coupling a gap in r²SCAN is usually too narrow, so it needn't be nearer the real one than the gap without.", "r²SCAN can choose the wrong magnetic order, or give one to a crystal that really has none."], "caution": "Some of these results are doubtful; see the notes after them.", "structure": {"cell": {"a": 6.664, "b": 4.111, "c": 7.709, "beta": 102.64}, "sites": [["Cs", "1a", 0, 0, 0], ["Li", "1c", 0, 0, 0.5], ["Pu", "2n", 0.451, 0.5, 0.7336], ["F", "2m", 0.2114, 0, 0.6911], ["F", "2m", 0.3877, 0, 0.253], ["F", "2n", 0.2779, 0.5, 0.4405], ["F", "2n", 0.3049, 0.5, 0.9873]], "relaxed_in": "r²SCAN", "starting_structure": "a calculated one from the Alexandria database"}, "values": {"electron_mass_mₑ": 41, "electron_masses_by_direction_mₑ": {"along c": 16, "along b": "over 50", "normal to the bc plane": "over 50"}, "electron_density_of_states_mass_mₑ": 18, "effective_density_of_conduction_states_at_300_K_per_cm3": 1.9e+21, "conduction_bottom_at": "zone-boundary point k = (0.5, 0, 0)", "distance_to_the_next_conduction_band_of_its_spin_eV": 0.0, "distance_to_the_conduction_bottom_of_the_other_spin_eV": 1.56, "hole_mass_mₑ": 24, "hole_masses_by_direction_mₑ": {"along b": 12, "along c": 27, "normal to the bc plane": "over 50"}, "hole_density_of_states_mass_mₑ": 13, "effective_density_of_valence_states_at_300_K_per_cm3": 1.2e+21, "valence_top_at": "Γ", "distance_to_the_next_valence_band_of_its_spin_eV": 0.0, "distance_to_the_valence_top_of_the_other_spin_eV": "over 3"}, "ground_state": {"method": "r²SCAN", "program": "dft", "energy_above_hull_meV_per_atom": 109, "magnetic_order": "ferromagnetic", "kind_of_order_is_decided_in_this_method": false}, "notes_on_the_results": {"notes": ["Electrons, whose edge lies at the zone-boundary point k = (0.5, 0, 0): 16.5 mₑ along c, 94 along b and 350 normal to the bc plane, with a harmonic mean of 40.6. Their density-of-states mass, that of one band with both spins which would hold as many carriers as all their valleys do, is 17.8 mₑ. At the edge's own wavevector, the next band of its spin lies 0.12 eV higher. Among the states within 0.1 eV of the edge, that vertical distance falls to zero. The other spin's edge lies about 1.56 eV higher.", "The valence band comes within 0.02 eV of its top at the zone-boundary point k = (0.5, 0, 0) too.", "Holes, whose edge lies at Γ: 11.6 mₑ along b, 27.2 along c and 5100 normal to the bc plane, with a harmonic mean of 24.3. Their band comes within 0.02 eV of that edge at the zone-boundary point k = (0.5, 0, 0), where the gap counts as direct. Their density-of-states mass, that of one band with both spins which would hold as many carriers as all their valleys do, is 13.1 mₑ. At the edge's own wavevector, the next band of its spin lies 0.04 eV lower. Among the states within 0.1 eV of the edge, that vertical distance falls to zero. The other spin's edge lies about 4.60 eV lower.", "The gap of these bands, 0.96 eV, is well under HSE06's, 3.59, so their edges may be other states than the real ones, or have other shapes.", "The remaining notes are on the crystal's structure and ground state.", "The crystal's relaxation moved far from the starting structure.", "The crystal's relaxation began in space group P-1 with 12 atoms in the primitive cell, and ended within 0.03 Å of the higher symmetry of space group P2/m.", "The ground state's moments on plutonium are the spins alone, without the orbital moments that spin–orbit coupling brings. The real moments on plutonium, and their order, may be quite different, or they may vanish.", "The magnetic order is undecided, since the lowest states are too close to rank with confidence."], "on_the_method": {"known_error": "We have no test on magnets or on bands as narrow as its electrons' and holes', whose masses depend strongly on the functional, and whose real carriers often hop as small polarons."}}, "run_times": {"this_property": ["r²SCAN single point with band energies, 5 runs (12 atoms, 192 k-points, spin-polarised): from 66 s (bands at 1 k-point) to 2.5 min (bands at 294 k-points) on 16 vCPUs (Intel Xeon), summing to 9.0 min.", "BoltzTraP2, band interpolation and Boltzmann transport (12 atoms, 8 bands, 407 irreducible k-points): 6 s on 4 vCPUs (Intel Xeon).", "Together these used 2.4 vCPU-hours."]}}